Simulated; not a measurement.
{"formula": "Fe3PdP8", "space_group": "P2/m", "property": "magnetic moments under pressure", "method": {"name": "r²SCAN, from cells of slightly less and more volume with the shape and atoms relaxed, at 0 K", "program": "dft", "known_error": "In our tests of r²SCAN on three strongly magnetic metals, the net moment's fall with pressure was within 12% of the measured one in two of them, but three times too small in YFe₂, and in 29 crystals whose d ln m/d ln V was 1 or more, another meta-GGA found no magnetic order in half, and typically differed by a factor of two in the rest."}, "notes": ["The remaining notes are on the crystal's structure and ground state.", "r²SCAN puts the magnetic metals Cr, Fe and Co too low in energy beside many of their compounds, so one that has been made can seem unstable, most of all where that element is among its competing phases.", "r²SCAN can give a metal moments that are too large, or that the real one lacks, and can choose the wrong order."], "caution": "The crystal's structure or ground state is in some doubt; see the notes after the results.", "structure": {"cell": {"a": 4.957, "b": 2.85, "c": 11.401, "beta": 90.21}, "sites": [["Fe", "1a", 0, 0, 0], ["Fe", "2n", 0.4946, 0.5, 0.7533], ["Pd", "1c", 0, 0, 0.5], ["P", "2m", 0.1733, 0, 0.6981], ["P", "2m", 0.1808, 0, 0.1814], ["P", "2n", 0.3254, 0.5, 0.9363], ["P", "2n", 0.3519, 0.5, 0.4279]], "relaxed_in": "r²SCAN", "starting_structure": "a guess, made by putting other elements into a structure that a learned potential had relaxed, and scaling its cell"}, "values": {"log_moment_slope_with_log_volume": 2.3, "hydrostatic_bulk_modulus_GPa": 162}, "ground_state": {"method": "r²SCAN", "program": "dft", "energy_above_hull_meV_per_atom": 60, "magnetic_order": "ferromagnetic", "kind_of_order_is_decided_in_this_method": false}, "notes_on_the_results": {"notes": ["With 2% less and more volume (steps of 0.02 in ln V), and the shape and atoms relaxed, in the same magnetic order, the pressure changes by +3.39 and −3.10 GPa, which is a bulk modulus of 162 GPa. Each 1% of volume changes a by 0.17%, b by 0.56% and c by 0.27%, and the angles too.", "The integral of the spin density's size, which is 0.14 μB per atom, changes by −4.28% when squeezed and by +4.92% when stretched, so d ln m/d ln V is 2.30. The net moment changes by −0.010 and +0.012 μB per formula unit.", "The remaining notes are on the crystal's structure and ground state.", "The magnetic order is undecided, since the lowest states are too close to rank with confidence."]}, "run_times": {"this_property": ["r²SCAN relaxation in a fixed cell, 7 runs (12 atoms, 504 k-points, spin-polarised): from 26 s (3 steps) to 98 s (4 steps) on 16 vCPUs, summing to 6.7 min."]}}